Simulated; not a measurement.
{"material": "amorphous SiO₂/largely crystalline HfO₂ with an oxide layer of 75% Ca and 25% Li", "family": "dipole layers between amorphous silica and largely crystalline hafnia", "design": {"dopant": "Ca", "codopant": "Li", "share": 25}, "added_cations_1e14_per_cm2": {"Ca": 5.44, "Li": 1.81}, "method": "Learned potentials made this structure. NEP89 quenched the two films, and PET-MAD relaxed them, and then, with every mass set to 25 u, melted the middle of the stack at 5000 K, held it at 3200 K for 4.5 ps, cooled it to 1400 K in 9 ps and then to 100 K, and relaxed it. r²SCAN at 500 eV (PAW, Γ point, dipole correction) then relaxed it for up to 12 steps, towards 0.12 eV/Å. Atoms tagged 0 stayed where the potentials put them, and those tagged 2 moved as one body. The undoped stacks' and crystalline oxides' values were calculated beforehand in the DFT code, with the same PAW files. A threshold shift is the vacuum step of a blank, which is the same stack with a layer of HfO₂, less this stack's.", "check_against_measurements": "This method missed its check: for six elements, differences between mean shifts were 0.32 V off, where 0.25 was allowed and predicting no change gives 0.44. That supports a large change's direction, and not its size. The other quantities are unchecked. No measured shift was compared for Ca. No measured shift was compared for Li.", "limits": "There is no silicon channel, gate metal or fixed charge, and the layer was put at the interface by hand. The potentials have no explicit long-range electrostatics. PET-MAD's energies favour large dipoles more than r²SCAN's do, so it probably exaggerates differences between layers. The slab's free faces can set its gap. The melt's height is fixed by an assumed volume for each oxide, which the added thickness mostly repeats.", "note": "This is one small glass. Its step scatters from glass to glass by 0.6 to 1.2 V, depending on the layer, so only the mean of many is a prediction. A state's shares are as the DFT code divides it among the atoms, and another division would give other shares.", "zero_of_the_shifts": "The blank only adds HfO₂ to HfO₂, which should shift nothing, yet its vacuum step lies 0.26 ± 0.05 V from that of the stack with no layer, for an unknown cause. So the zero of these shifts is unsure by about that much, and those from the blank were mostly more negative than the measured ones.", "threshold_shift_of_all_cells_V": {"mean": -0.834, "standard_error": 0.082, "cells": 124, "mean_from_the_stack_with_no_layer": -0.563}, "r2SCAN": {"vacuum_step_hafnia_less_silica_eV": -1.989, "slab_gap_eV": 3.733, "highest_filled_state_shares": {"Si": 0.04, "O": 0.94, "Hf": 0.0, "Li": 0.0, "Ca": 0.02}, "lowest_empty_state_shares": {"Si": 0.0, "O": 0.39, "Hf": 0.61, "Li": 0.0, "Ca": 0.0}, "threshold_shift_V": 0.742, "largest_force_left_eV_per_angstrom": 0.07, "dopants": {"Ca": {"effective_coordination_number": 4.56, "oxygen_bond_angstrom": 2.314, "share_of_its_oxygens_on_Si": 0.64, "share_of_its_oxygens_on_Hf": 0.45}, "Li": {"effective_coordination_number": 2.98, "oxygen_bond_angstrom": 2.034, "share_of_its_oxygens_on_Si": 0.5, "share_of_its_oxygens_on_Hf": 0.5}}, "Si_O_Si_bridges": 42, "oxygens_on_one_Si": 12, "O_O_bonds": 0}, "structure_from_the_learned_potentials": {"cell_angstrom": [10.5, 10.5, 28.0], "elements": "Si O O O O O O Si O Si O O Si O Si Si O O O O O O O Si O Si Si Si O Si O O Si O Si O O O Si Si O O O O O O Si Si O O O O O O Si Si O O O O O Si Si O O O O Si O Si O Si Hf O O Hf O O Hf Hf Hf O O Hf O O Hf O O O O O O Hf Hf O O Hf O O O O O O O O Hf O O Hf O O Hf Hf O O Hf O O O O O O Hf O Hf O O O Hf O O O Hf Hf Hf Hf O O O O O Hf Hf Li Ca O Li Ca O O Ca O O O Ca O Ca Ca", "tags": "111010101010111010011001010101100011111010010110000111001101001101000001211112221112221121212212111211121112221221221211222121111212212121212222111111111111111", "positions_angstrom": [[6.044, 4.934, 15.422], [2.971, 10.103, 11.034], [5.863, 4.315, 12.241], [4.388, 4.452, 6.018], [8.318, 10.226, 10.923], [7.135, 4.186, 5.951], [4.104, 1.564, 12.202], [8.097, 5.47, 6.327], [7.343, 2.025, 12.069], [2.338, 1.19, 5.763], [6.71, 1.424, 9.721], [5.652, 2.505, 7.396], [5.614, 7.509, 9.627], [6.998, 6.613, 9.807], [7.252, 3.768, 11.79], [0.326, 8.301, 8.388], [4.362, 6.64, 10.324], [5.387, 7.601, 7.996], [7.51, 8.94, 6.929], [6.123, 8.908, 14.044], [1.861, 3.659, 13.81], [2.685, 3.723, 7.731], [7.8, 0.941, 7.52], [0.403, 2.656, 10.743], [9.202, 10.196, 5.374], [8.003, 1.277, 10.732], [0.176, 9.542, 5.705], [1.343, 4.768, 12.741], [9.549, 5.746, 5.626], [3.001, 1.246, 11.109], [0.5, 5.836, 13.537], [5.148, 8.707, 5.734], [6.307, 1.23, 8.167], [0.181, 9.492, 7.32], [1.797, 9.007, 10.756], [2.84, 5.297, 12.12], [9.614, 8.289, 9.503], [2.209, 7.685, 11.557], [7.321, 5.212, 9.072], [5.132, 10.328, 5.99], [6.14, 6.221, 14.437], [1.743, 5.409, 5.79], [5.978, 4.854, 8.232], [1.498, 1.724, 11.553], [0.517, 6.892, 7.597], [3.313, 1.835, 9.613], [3.506, 6.732, 11.683], [0.481, 6.482, 6.024], [0.49, 7.967, 5.238], [2.345, 2.781, 5.305], [3.814, 0.568, 5.445], [5.722, 8.895, 10.356], [1.698, 8.638, 9.192], [0.523, 4.093, 11.478], [2.765, 4.144, 6.16], [6.256, 7.944, 6.665], [7.654, 4.119, 10.233], [4.642, 4.153, 15.49], [8.501, 5.274, 7.902], [0.395, 9.595, 11.29], [6.557, 0.323, 5.328], [7.849, 10.387, 6.258], [5.222, 7.6, 14.297], [8.91, 8.15, 12.266], [1.267, 0.123, 5.133], [0.895, 2.715, 9.218], [5.297, 0.058, 7.616], [2.272, 2.344, 8.476], [1.971, 1.234, 7.346], [5.749, 4.013, 6.842], [7.004, 6.656, 6.047], [9.391, 8.98, 11.0], [9.992, 2.226, 22.432], [4.632, 4.191, 18.638], [7.235, 4.042, 19.22], [0.754, 5.865, 18.637], [7.125, 9.216, 17.198], [3.594, 3.975, 22.858], [2.152, 7.473, 21.337], [4.742, 5.723, 22.424], [8.67, 2.413, 14.093], [6.729, 5.465, 16.868], [4.715, 7.197, 18.499], [9.99, 5.725, 22.44], [5.992, 5.724, 20.84], [6.034, 0.473, 22.806], [0.634, 2.088, 18.706], [1.438, 3.96, 19.108], [8.842, 7.476, 22.867], [4.378, 7.417, 12.883], [8.846, 0.482, 22.866], [1.941, 0.465, 19.159], [8.843, 3.974, 22.862], [4.741, 9.22, 22.43], [0.528, 9.304, 18.658], [0.742, 9.218, 20.855], [6.962, 2.342, 17.298], [8.42, 3.922, 16.899], [3.468, 0.805, 15.213], [0.785, 3.977, 22.805], [7.221, 7.4, 19.113], [2.045, 5.924, 17.085], [10.006, 7.577, 18.738], [3.27, 9.222, 21.042], [9.527, 5.472, 17.542], [4.391, 1.715, 17.654], [3.154, 7.663, 17.267], [8.521, 2.226, 21.043], [0.786, 0.475, 22.805], [7.407, 7.475, 21.333], [4.191, 7.587, 15.553], [3.594, 7.473, 22.857], [9.993, 9.224, 22.442], [5.948, 5.649, 18.783], [8.52, 9.227, 21.056], [3.266, 5.724, 21.041], [8.307, 0.578, 17.533], [0.748, 2.224, 20.849], [9.82, 0.412, 19.022], [6.891, 0.456, 19.131], [0.74, 5.728, 20.853], [3.272, 2.222, 21.048], [6.035, 3.98, 22.805], [5.742, 2.496, 18.821], [3.594, 0.471, 22.861], [5.88, 9.028, 18.721], [7.85, 0.974, 15.402], [1.43, 1.8, 16.893], [4.238, 9.509, 17.785], [7.408, 0.476, 21.338], [1.795, 9.173, 17.03], [8.519, 5.726, 21.052], [6.034, 7.47, 22.801], [8.582, 7.672, 17.246], [7.405, 3.976, 21.333], [2.96, 0.47, 17.06], [4.741, 2.223, 22.437], [1.989, 7.534, 19.176], [5.995, 2.23, 20.854], [9.706, 3.529, 15.38], [0.784, 7.476, 22.815], [5.995, 9.219, 20.848], [2.156, 3.973, 21.332], [2.157, 0.472, 21.334], [0.724, 4.892, 15.219], [5.547, 1.763, 15.616], [7.139, 3.765, 15.104], [3.394, 4.225, 17.13], [4.078, 3.631, 13.192], [8.501, 4.083, 12.773], [9.581, 9.468, 17.032], [8.834, 6.257, 13.41], [8.736, 7.4, 15.36], [9.368, 2.458, 17.837], [9.918, 1.048, 13.667], [8.469, 9.436, 14.298], [9.421, 2.039, 10.591], [5.17, 9.846, 12.141], [1.419, 1.606, 14.446]]}, "structure_after_r2SCAN": {"cell_angstrom": [10.5, 10.5, 28.0], "elements": "Si O O O O O O Si O Si O O Si O Si Si O O O O O O O Si O Si Si Si O Si O O Si O Si O O O Si Si O O O O O O Si Si O O O O O O Si Si O O O O O Si Si O O O O Si O Si O Si Hf O O Hf O O Hf Hf Hf O O Hf O O Hf O O O O O O Hf Hf O O Hf O O O O O O O O Hf O O Hf O O Hf Hf O O Hf O O O O O O Hf O Hf O O O Hf O O O Hf Hf Hf Hf O O O O O Hf Hf Li Ca O Li Ca O O Ca O O O Ca O Ca Ca", "tags": "111010101010111010011001010101100011111010010110000111001101001101000001211112221112221121212212111211121112221221221211222121111212212121212222111111111111111", "positions_angstrom": [[6.075, 4.912, 15.259], [2.98, 10.111, 11.005], [5.889, 4.315, 12.168], [4.388, 4.452, 6.018], [8.316, 10.21, 10.901], [7.135, 4.186, 5.951], [4.1, 1.568, 12.183], [8.097, 5.47, 6.327], [7.349, 2.01, 12.049], [2.338, 1.19, 5.763], [6.697, 1.405, 9.725], [5.652, 2.505, 7.396], [5.623, 7.504, 9.614], [6.998, 6.593, 9.814], [7.273, 3.751, 11.734], [0.326, 8.301, 8.388], [4.347, 6.646, 10.261], [5.387, 7.601, 7.996], [7.51, 8.94, 6.929], [6.155, 8.913, 13.964], [1.882, 3.65, 13.721], [2.685, 3.723, 7.731], [7.8, 0.941, 7.52], [0.394, 2.644, 10.715], [9.202, 10.196, 5.374], [8.001, 1.257, 10.712], [0.176, 9.542, 5.705], [1.356, 4.771, 12.669], [9.549, 5.746, 5.626], [3.009, 1.248, 11.079], [0.528, 5.839, 13.475], [5.148, 8.707, 5.734], [6.307, 1.23, 8.167], [0.181, 9.492, 7.32], [1.803, 9.019, 10.731], [2.837, 5.308, 12.041], [9.617, 8.28, 9.494], [2.204, 7.703, 11.542], [7.324, 5.204, 9.059], [5.132, 10.328, 5.99], [6.2, 6.207, 14.283], [1.743, 5.409, 5.79], [5.978, 4.854, 8.232], [1.503, 1.719, 11.528], [0.517, 6.892, 7.597], [3.329, 1.854, 9.602], [3.502, 6.746, 11.62], [0.481, 6.482, 6.024], [0.49, 7.967, 5.238], [2.345, 2.781, 5.305], [3.814, 0.568, 5.445], [5.746, 8.884, 10.351], [1.705, 8.643, 9.174], [0.528, 4.09, 11.42], [2.765, 4.144, 6.16], [6.256, 7.944, 6.665], [7.672, 4.079, 10.181], [4.665, 4.15, 15.335], [8.501, 5.274, 7.902], [0.401, 9.615, 11.257], [6.557, 0.323, 5.328], [7.849, 10.387, 6.258], [5.28, 7.584, 14.184], [8.943, 8.149, 12.241], [1.267, 0.123, 5.133], [0.883, 2.687, 9.196], [5.297, 0.058, 7.616], [2.272, 2.344, 8.476], [1.971, 1.234, 7.346], [5.749, 4.013, 6.842], [7.004, 6.656, 6.047], [9.404, 8.982, 10.976], [10.0, 2.209, 22.25], [4.64, 4.168, 18.457], [7.244, 4.031, 19.039], [0.774, 5.841, 18.465], [7.145, 9.203, 17.036], [3.602, 3.958, 22.676], [2.16, 7.456, 21.155], [4.751, 5.706, 22.242], [8.718, 2.384, 13.985], [6.738, 5.453, 16.707], [4.727, 7.186, 18.35], [9.998, 5.708, 22.258], [6.0, 5.707, 20.658], [6.042, 0.456, 22.624], [0.667, 2.073, 18.514], [1.472, 3.94, 18.935], [8.851, 7.459, 22.685], [4.407, 7.427, 12.793], [8.854, 0.465, 22.684], [1.961, 0.449, 18.98], [8.852, 3.957, 22.68], [4.749, 9.204, 22.248], [0.555, 9.29, 18.473], [0.75, 9.201, 20.673], [6.978, 2.317, 17.138], [8.429, 3.91, 16.769], [3.529, 0.729, 15.039], [0.793, 3.96, 22.623], [7.233, 7.376, 18.941], [2.057, 5.901, 16.912], [10.036, 7.567, 18.588], [3.278, 9.205, 20.861], [9.536, 5.452, 17.422], [4.415, 1.677, 17.476], [3.169, 7.639, 17.113], [8.53, 2.209, 20.861], [0.794, 0.458, 22.623], [7.416, 7.458, 21.151], [4.253, 7.537, 15.438], [3.602, 7.456, 22.675], [10.001, 9.208, 22.26], [5.942, 5.627, 18.608], [8.529, 9.21, 20.874], [3.274, 5.707, 20.859], [8.339, 0.566, 17.387], [0.757, 2.207, 20.667], [9.849, 0.396, 18.852], [6.914, 0.436, 18.968], [0.748, 5.711, 20.671], [3.281, 2.205, 20.866], [6.043, 3.963, 22.623], [5.751, 2.476, 18.642], [3.603, 0.454, 22.679], [5.895, 9.011, 18.545], [7.893, 0.953, 15.267], [1.454, 1.772, 16.701], [4.249, 9.485, 17.625], [7.416, 0.459, 21.156], [1.818, 9.15, 16.843], [8.528, 5.709, 20.87], [6.042, 7.453, 22.619], [8.597, 7.649, 17.123], [7.413, 3.96, 21.151], [2.985, 0.441, 16.876], [4.749, 2.206, 22.255], [2.01, 7.518, 18.998], [6.003, 2.213, 20.672], [9.722, 3.532, 15.268], [0.792, 7.459, 22.633], [6.003, 9.202, 20.666], [2.164, 3.956, 21.15], [2.166, 0.455, 21.152], [0.75, 4.833, 15.122], [5.585, 1.715, 15.442], [7.157, 3.727, 14.97], [3.396, 4.209, 16.94], [4.087, 3.662, 13.089], [8.536, 4.068, 12.686], [9.604, 9.45, 16.864], [8.864, 6.23, 13.318], [8.748, 7.348, 15.255], [9.389, 2.448, 17.692], [9.964, 1.028, 13.542], [8.521, 9.409, 14.232], [9.417, 2.019, 10.57], [5.189, 9.873, 12.106], [1.511, 1.532, 14.211]]}, "run_times": ["melt and quench of 2 cells with the learned potential PET-MAD, 64 runs (159 atoms): 1,928 to 5,851 s each on 4 vCPUs (AMD EPYC, Intel Xeon).", "r²SCAN relaxation, 124 runs (159 atoms): 124 to 1,254 s each on 16 vCPUs (AMD EPYC, Intel Xeon).", "HSE06 single point, 4 runs (159 atoms): 362 to 1,818 s each on 16 vCPUs (AMD EPYC, Intel Xeon)."]}